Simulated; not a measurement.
{"formula": "Y6Mg23", "space_group": "Fm-3m", "property": "Bader charges", "method": {"name": "r²SCAN, with Bader's analysis of the density", "program": "our DFT code", "known_error": "In our tests on over 100 crystals, our DFT code's and VASP's mean charges of an element differed by 0.01 e in the median, and by about 0.3 e at most, in perchlorates, where our DFT code's match a calculation with all the electrons."}, "notes": ["A Bader charge is not an oxidation state: in a salt it's usually smaller, and in an alloy it also counts how the atoms share the space.", "Our own script averages the atoms' charges, and gives any maximum of the density on a bond between two like atoms of a non-metal or metalloid to those atoms.", "Electrons between the atoms, as in an electride, count as an atom's unless the density has a maximum there."], "caution": "Some of these results are doubtful; see the notes after them.", "values": {"mean_charges_e": {"Y": 1.15, "Mg": null}, "mean_basin_volumes_Å3": {"Y": 24.7, "Mg": 21.8}, "electrons_outside_the_atoms_per_formula_unit": null}, "structure": {"cell": {"a": 14.226}, "sites": [["Y", "24e", 0.3068, 0, 0], ["Mg", "4a", 0, 0, 0], ["Mg", "24d", 0, 0.25, 0.25], ["Mg", "32f", 0.1203, 0.1203, 0.1203], ["Mg", "32f", 0.3307, 0.3307, 0.3307]], "relaxed_in": "r²SCAN", "starting_structure": "a calculated one from the Alexandria database"}, "ground_state": {"method": "r²SCAN", "program": "our DFT code", "energy_above_hull_meV_per_atom": 13, "magnetic_order": "none"}, "notes_on_the_results": {"notes": ["The density has maxima away from the nuclei, whose 7.41 electrons per formula unit belong to no atom.", "Some are so faint that a small change of the density could remove them. Mg has +0.02 e with them and about −0.30 without, so its charge is not settled.", "The basins leave out 10% of the cell, where the density is under 0.001 electrons per bohr³ or belongs to no atom."]}, "run_times": {"this_property": ["Our DFT code, r²SCAN single point with Bader charges (29 atoms, 5×5×5 k-mesh): 46 s on 16 vCPUs (Intel Xeon)."]}}